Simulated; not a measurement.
{"formula": "Ba7Te5Se", "space_group": "Cmcm", "property": "band gap", "method": {"name": "HSE06, without phonons or spin–orbit coupling", "program": "dft", "known_error": "In our tests HSE06 left no gap in two magnets that are measured to have one of about 1 eV or more."}, "notes": ["The calculation keeps the crystal's symmetry, so it could miss a gap that needs orbitals or charges to order, or atoms to pair.", "The remaining notes are on the crystal's structure and ground state.", "r²SCAN+rVV10 can give a metal moments that are too large, or that the real one lacks, and can choose the wrong order."], "caution": "The crystal's structure or ground state is in some doubt; see the notes after the results.", "values": {"band_gap_eV": 0.0}, "structure": {"cell": {"a": 4.834, "b": 16.092, "c": 28.919}, "sites": [["Ba", "4c", 0, 0.4485, 0.25], ["Ba", "8f", 0, 0.0844, 0.6073], ["Ba", "8f", 0, 0.188, 0.1832], ["Ba", "8f", 0, 0.3613, 0.5361], ["Te", "4a", 0, 0, 0], ["Te", "8f", 0, 0.2754, 0.0762], ["Te", "8f", 0, 0.4496, 0.6469], ["Se", "4c", 0, 0.7981, 0.25]], "relaxed_in": "r²SCAN+rVV10", "starting_structure": "a calculated one from the Alexandria database"}, "ground_state": {"method": "r²SCAN+rVV10", "program": "dft", "energy_above_hull_meV_per_atom": 90, "band_gap_eV": 0.0, "band_gap_with_spin_orbit_eV": 0.0, "magnetic_order": "ferromagnetic", "kind_of_order_is_decided_in_this_method": false}, "notes_on_the_results": {"notes": ["Neither spin has a gap at the Fermi level in HSE06.", "The remaining notes are on the crystal's structure and ground state.", "The magnetic order is undecided, since a rougher run with opposed spins, which are slight within the atomic spheres, ended near or below parallel spins and wasn't followed up."]}, "run_times": {"this_property": ["HSE06 single point with band energies (26 atoms, 12 k-points, bands at 3 k-points, spin-polarised): 2.5 min on 32 vCPUs (Intel Xeon)."]}}